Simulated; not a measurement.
{"conductor": "RuAl (CsCl type)", "grain_boundary": "asymmetric 24.7° tilt boundary about [110], (-6 6 5)/(-7 7 1)", "series": ["Asymmetric tilt boundaries about [110] in RuAl (CsCl type)", "The asymmetric 24.7° tilt boundary about [110], (-6 6 5)/(-7 7 1) in cubic conductors"], "method_of_the_energies": "Plane-wave PAW DFT in our DFT code, at 0 K, without vibrations or spin–orbit coupling. The periodic cell has 320 atoms, and two boundaries about 24 Å apart, which an inversion makes alike. r²SCAN relaxed its atoms (to 0.015 eV/Å, on a coarser mesh, and without the program's test for saddles) and its third vector. The energies are single points on a mesh of 22 k-points in the whole zone, in a single layer along the normal, with a Gaussian smearing of 0.15 eV extrapolated to none, and with the search for lower electronic states on. Those in PBEsol and RPBE are on r²SCAN's structures, scaled evenly to each method's own bulk volume. The plane waves fade out smoothly around 450 eV in r²SCAN, 450 eV in PBEsol and 450 eV in RPBE. The boundary's energy is the excess over the perfect crystal, strained as each grain is, on the same k-points in the plane, so that much of their error cancels.", "method_of_the_resistance": "Landauer transmission at zero bias between two semi-infinite perfect crystals, from plane-wave PAW DFT in our DFT code, in r²SCAN, PBEsol and LAK (the meta-GGA of Lebeda, Aschebrock and Kümmel), all on one structure. The junction's potential comes from a slab of 360 atoms, with about 15 Å or more of each crystal, k-points that span 38 Å or more, a Gaussian smearing of 0.1 eV and no search for lower electronic states. Each crystal's potential comes from a bulk run of its own. The plane waves fade out smoothly around 450 eV in r²SCAN, 360 eV in PBEsol and 570 eV in LAK. The conductance per area, G, is averaged over the electrons' energies at 300 K, with the atoms at rest, and is summed over 68 inequivalent k-points in r²SCAN, on a fixed mesh of 22×6. With G₁ and G₂ the perfect crystals' ballistic conductances, the specific resistance is 1/G − (1/G₁ + 1/G₂)/2, a formula that takes the arriving electrons' directions to be randomised. 1 fΩ m² is 10⁻¹⁵ Ω m². The junction is one boundary of the periodic cell, cut midway to the next on each side, and not relaxed again. The program's second, refined self-consistent run was left out.", "structure_found_by": "Learned potentials only proposed the structures. 4 independent searches, and one more from their best, made 14,526 trials on the learned NEP89 and PET-MAD-XS, many with annealing, that varied the grains' slide and the boundary's number of atoms, and exchanged unlike atoms, at the crystal's own composition. The learned PET-MAD ranked the best, and another learned potential annealed the lowest again. r²SCAN relaxed 10 candidates, and this is the lowest that ended soundly, as the relaxation's mesh ranked them. No larger repeat was tried, and the search kept the boundary to a layer about 10 Å thick.", "tests": "These tests began from our usual meshes, which have a single layer of k-points along the normal. We tested one randomly drawn high-angle boundary in each of nine conductors, in r²SCAN. Grains about 1.7 times as thick changed the energy by at most 3%. Outside MoSi2, they changed the resistance by 4% in Cu and by under 2% in the rest. In six, 18 Å of each crystal in place of 11, and a finer sum over k-points, each changed the resistance by under 1%. MoSi2's changed by 7% with a longer slab and by 2% with a finer sum. Searches twice as long, from other seeds, changed the energy by at most 1.9% for eight boundaries in elemental metals and eight in compounds, but two of their resistances by 5 and 9%. For one boundary each in CoAl, RhAl, IrAl, NiSi and NiSi2, 22 Å of each crystal in place of 15 changed the resistance by at most 0.4%, though a crystal's potential had strayed by up to 0.5 eV. On 15 ordered grain boundaries in 11 conductors, 25 Å of each crystal in the slab changed the resistance by at most 0.5%. As a second code, SIESTA with TBtrans repeated 21 of our smaller general boundaries and faults in PBEsol, on the same structures and by the same formula. Of those, 9 had guests, and all were drawn at random. Our DFT code's whole resistance differed from SIESTA's by a median 0.9%, and by at most 19%.", "lab_check": "We found no usable measurement of the resistance of a boundary or fault in such a compound. On elemental metals' clean boundaries this method missed its lab check, as in earlier studies, since real polycrystals resisted up to several times as much. These energies haven't been compared with measurements.", "geometry": {"chosen": "As one of a series of tilts about [110], with unlike planes on the two sides.", "lower grain": {"plane": "(-6 6 5)", "along_x": "[-1 -1 0]"}, "upper grain": {"plane": "(-7 7 1)", "along_x": "[-1 -1 0]"}, "disorientation_deg": 24.7, "that_smallest_equivalent_rotation's_axis_from_the_boundary's_normal_deg": 90, "within_Brandon's_limit_of": "Σ19, at 1.8° from it", "largest_strain_of_either_grain_in_the_plane_percent": 0.51, "r²SCAN_lattice_constants_A": [2.983, 2.983, 2.983]}, "energy_J_m2": {"r²SCAN": 1.69, "PBEsol": 1.69, "RPBE": 1.51}, "resistance": {"r²SCAN": {"specific_resistance_fOhm_m2": 1.14, "conductance_per_fOhm_m2": 0.5353, "perfect_crystal's_ballistic_conductance_per_fOhm_m2": {"lower grain": 1.39, "upper grain": 1.37}, "percent_of_channels_reflected": {"lower grain": 61.4, "upper grain": 60.9}, "percent_that_must_reflect_for_want_of_a_channel_at_the_same_wavevector_of_this_cell": {"lower grain": 5.0, "upper grain": 3.0}, "change_in_the_resistance_on_every_other_k_point_percent": 0.8}, "PBEsol": {"specific_resistance_fOhm_m2": 1.09, "conductance_per_fOhm_m2": 0.5486, "perfect_crystal's_ballistic_conductance_per_fOhm_m2": {"lower grain": 1.38, "upper grain": 1.36}, "percent_of_channels_reflected": {"lower grain": 60.3, "upper grain": 59.8}, "percent_that_must_reflect_for_want_of_a_channel_at_the_same_wavevector_of_this_cell": {"lower grain": 5.0, "upper grain": 3.0}, "change_in_the_resistance_on_every_other_k_point_percent": 1.7}, "LAK": {"specific_resistance_fOhm_m2": 1.21, "conductance_per_fOhm_m2": 0.5167, "perfect_crystal's_ballistic_conductance_per_fOhm_m2": {"lower grain": 1.38, "upper grain": 1.36}, "percent_of_channels_reflected": {"lower grain": 62.6, "upper grain": 62.0}, "percent_that_must_reflect_for_want_of_a_channel_at_the_same_wavevector_of_this_cell": {"lower grain": 5.0, "upper grain": 3.0}, "change_in_the_resistance_on_every_other_k_point_percent": -0.4}}, "its_range_across_methods_as_percent_of_their_mean": 9.6, "resistivity_that_one_such_boundary_across_a_line_every_10_nm_would_add_uOhm_cm": {"r²SCAN": 11.4, "PBEsol": 10.9, "LAK": 12.1}, "resistance_over_that_of_a_wall_that_scatters_every_electron_at_random": {"r²SCAN": 1.6, "PBEsol": 1.5, "LAK": 1.7}, "copper_by_the_same_methods": {"of": "the same boundary", "specific_resistance_fOhm_m2": {"r²SCAN": 0.223, "PBEsol": 0.222, "LAK": 0.23}, "this_one's_over_that": {"r²SCAN": 5.1, "PBEsol": 4.9, "LAK": 5.3}}, "another_form_of_this_boundary": {"about": "In r²SCAN, the next form, as the relaxation's mesh ranked them.", "energy_J_m2": 1.69, "specific_resistance_fOhm_m2": 1.11}, "the_boundary": {"about": "In r²SCAN, against the perfect crystal with as many atoms. An atom is disturbed if its dozen or so nearest neighbours lie, as a root mean square, over 0.26 Å from their places on either side, where one of the wrong element counts as missing.", "repeat's_area_A2": 88.1, "excess_volume_A3_per_A2": 0.32, "disturbed_atoms_per_nm2": 36.3, "thickness_of_their_layer_A": 7.2, "change_in_pairs_within_2.78_A_per_nm2": {"Al–Al": 2.3, "Al–Ru": -32.9, "Ru–Ru": 10.2}, "shortest_distances_A": {"Al–Al": {"here": 2.48, "in_the_bulk": 2.98}, "Al–Ru": {"here": 2.32, "in_the_bulk": 2.58}, "Ru–Ru": {"here": 2.33, "in_the_bulk": 2.98}}, "roomiest_hole's_distance_to_its_atoms_A": {"here": 2.13, "in_the_bulk": 1.67}}, "structure": {"repeat_in_the_plane_A": [[4.2186, 0.0, 0.0], [2.1093, 20.881, 0.0]], "lower_crystal": {"fills_the_heights_below_A": -0.076, "vectors_A": [[-4.2186, 0.0, 0.0], [-2.1093, -20.881, 0.0], [-2.1093, -3.6592, 0.3024]], "atoms_A": [["Ru", 3.164, 10.441, 0.0], ["Al", 1.055, 11.733, 0.756]]}, "atoms_between_A": [["Ru", 3.164, 10.44, 0.0], ["Al", 5.273, 19.049, 0.15], ["Ru", 1.054, 6.776, 0.298], ["Al", 3.164, 15.399, 0.458], ["Ru", 3.164, 3.123, 0.607], ["Al", 5.273, 11.734, 0.752], ["Ru", 3.164, 20.348, 0.905], ["Al", 3.163, 8.068, 1.061], ["Ru", 5.272, 16.686, 1.218], ["Al", 1.054, 4.413, 1.362], ["Ru", 3.164, 13.031, 1.501], ["Al", 3.163, 0.758, 1.667], ["Ru", 1.054, 9.363, 1.81], ["Al", 3.163, 17.982, 1.962], ["Ru", 3.163, 5.7, 2.119], ["Al", 5.272, 14.322, 2.278], ["Ru", 1.054, 2.051, 2.427], ["Al", 3.163, 10.657, 2.558], ["Ru", 5.272, 19.273, 2.722], ["Al", 1.053, 6.994, 2.864], ["Ru", 3.163, 15.62, 3.034], ["Al", 3.163, 3.341, 3.185], ["Ru", 5.272, 11.947, 3.313], ["Al", 3.163, 20.567, 3.474], ["Ru", 3.162, 8.287, 3.622], ["Al", 5.272, 16.907, 3.798], ["Ru", 1.053, 4.631, 3.944], ["Al", 3.163, 13.244, 4.043], ["Ru", 3.163, 0.976, 4.241], ["Al", 1.053, 9.578, 4.374], ["Ru", 3.163, 18.199, 4.532], ["Al", 3.162, 5.925, 4.685], ["Ru", 5.272, 14.542, 4.852], ["Al", 1.053, 2.274, 5.002], ["Ru", 3.162, 10.87, 5.116], ["Al", 5.272, 19.481, 5.289], ["Ru", 1.053, 7.212, 5.432], ["Al", 3.163, 15.851, 5.633], ["Ru", 3.162, 3.571, 5.764], ["Al", 5.271, 12.154, 5.869], ["Ru", 3.162, 20.789, 6.043], ["Al", 3.162, 8.505, 6.194], ["Ru", 5.272, 17.112, 6.38], ["Al", 1.053, 4.866, 6.543], ["Ru", 3.162, 13.461, 6.58], ["Al", 3.162, 1.211, 6.807], ["Ru", 1.053, 9.792, 6.937], ["Al", 3.163, 18.397, 7.087], ["Ru", 3.162, 6.147, 7.254], ["Al", 5.272, 14.758, 7.477], ["Ru", 1.053, 2.52, 7.571], ["Al", 3.163, 11.075, 7.677], ["Ru", 5.272, 19.72, 7.835], ["Al", 1.053, 7.428, 7.991], ["Ru", 3.163, 16.043, 8.242], ["Al", 3.162, 3.825, 8.382], ["Ru", 5.272, 12.324, 8.433], ["Al", 1.053, 0.17, 8.608], ["Ru", 3.161, 8.74, 8.773], ["Al", 5.272, 17.316, 8.973], ["Al", 3.163, 13.616, 8.999], ["Ru", 1.053, 5.088, 9.146], ["Ru", 3.162, 1.471, 9.364], ["Al", 1.052, 9.989, 9.528], ["Ru", 3.163, 18.691, 9.608], ["Al", 3.162, 6.372, 9.804], ["Ru", 5.272, 14.88, 10.172], ["Al", 1.053, 2.798, 10.179], ["Al", 5.272, 20.013, 10.356], ["Ru", 3.161, 11.233, 10.361], ["Ru", 1.053, 7.665, 10.538], ["Al", 5.269, 12.418, 10.888], ["Al", 3.163, 16.452, 10.899], ["Ru", 3.162, 4.038, 11.05], ["Ru", 1.052, 0.509, 11.241], ["Al", 3.162, 8.918, 11.372], ["Ru", 3.159, 13.887, 11.444], ["Ru", 5.272, 17.727, 11.555], ["Al", 1.053, 5.197, 11.804], ["Al", 3.161, 1.761, 11.81], ["Al", 3.163, 19.106, 11.953], ["Ru", 3.162, 6.51, 12.374], ["Ru", 1.052, 10.362, 12.471], ["Al", 1.052, 7.765, 12.884], ["Ru", 3.164, 11.847, 12.958], ["Al", 5.273, 13.446, 13.294], ["Ru", 1.054, 2.751, 13.331], ["Ru", 3.164, 14.937, 13.524], ["Al", 5.274, 16.322, 13.639], ["Ru", 3.164, 17.615, 13.763], ["Ru", 3.165, 20.757, 13.809], ["Al", 5.274, 19.164, 13.832], ["Al", 3.163, 4.306, 13.963], ["Al", 3.165, 1.269, 14.239], ["Ru", 1.054, 5.747, 14.359], ["Al", 3.164, 7.24, 14.76], ["Ru", 1.056, 8.807, 14.959], ["Al", 3.165, 10.196, 14.963], ["Ru", 5.274, 11.614, 14.97], ["Al", 3.165, 13.115, 15.35], ["Ru", 5.275, 14.606, 15.488], ["Al", 3.165, 16.122, 15.816], ["Ru", 5.274, 17.584, 15.845], ["Al", 3.164, 19.058, 15.886], ["Ru", 5.274, 20.509, 16.028], ["Al", 1.055, 1.141, 16.097], ["Ru", 3.165, 2.677, 16.173], ["Al", 1.055, 4.089, 16.303], ["Ru", 3.165, 5.49, 16.52], ["Al", 1.055, 6.97, 16.734], ["Ru", 3.165, 8.515, 16.928], ["Al", 1.055, 10.04, 17.14], ["Ru", 3.165, 11.458, 17.225], ["Al", 5.274, 12.912, 17.394], ["Ru", 3.165, 14.387, 17.599], ["Al", 5.275, 15.88, 17.755], ["Ru", 3.166, 17.4, 17.933], ["Al", 5.275, 18.872, 18.034], ["Ru", 3.165, 20.343, 18.119], ["Al", 3.165, 0.954, 18.218], ["Ru", 1.055, 2.418, 18.312], ["Al", 3.165, 3.868, 18.526], ["Ru", 1.056, 5.331, 18.666], ["Al", 3.165, 6.795, 18.813], ["Ru", 1.056, 8.28, 19.008], ["Al", 3.165, 9.774, 19.188], ["Ru", 5.275, 11.255, 19.358], ["Al", 3.165, 12.708, 19.516], ["Ru", 5.275, 14.192, 19.676], ["Al", 3.165, 15.67, 19.827], ["Ru", 5.274, 17.165, 19.98], ["Al", 3.165, 18.673, 20.122], ["Ru", 5.274, 20.143, 20.237], ["Al", 1.056, 0.742, 20.333], ["Ru", 3.165, 2.192, 20.48], ["Al", 1.056, 3.649, 20.621], ["Ru", 3.165, 5.135, 20.787], ["Al", 1.056, 6.601, 20.939], ["Ru", 3.166, 8.075, 21.109], ["Al", 1.056, 9.555, 21.275], ["Ru", 3.165, 11.03, 21.455], ["Al", 5.274, 12.51, 21.618], ["Ru", 3.165, 13.987, 21.77], ["Al", 5.275, 15.464, 21.917], ["Ru", 3.165, 16.95, 22.056], ["Al", 5.274, 18.439, 22.2], ["Ru", 3.165, 19.923, 22.334], ["Al", 3.165, 0.514, 22.472], ["Ru", 1.056, 1.978, 22.602], ["Al", 3.165, 3.447, 22.744], ["Ru", 1.056, 4.922, 22.891], ["Al", 3.166, 6.398, 23.059], ["Ru", 1.056, 7.875, 23.211], ["Al", 3.166, 9.35, 23.383], ["Ru", 5.275, 10.824, 23.55], ["Al", 3.166, 12.305, 23.713], ["Ru", 5.275, 13.782, 23.867], ["Al", 3.165, 15.258, 24.016], ["Ru", 5.275, 16.735, 24.152], ["Al", 3.165, 18.211, 24.289], ["Ru", 5.275, 19.69, 24.433]], "upper_crystal": {"fills_the_heights_above_A": 24.508, "vectors_A": [[-4.2186, 0.0, 0.0], [-2.1093, -20.881, 0.0], [0.0, 2.9528, 0.3004]], "atoms_A": [["Ru", 3.165, -1.191, 24.433], ["Al", 1.056, 0.285, 24.583]]}}, "run_times": ["r²SCAN relaxation of the bulk, in our DFT code (2 atoms): 8 s on 16 vCPUs (AMD EPYC).", "r²SCAN relaxation of the two strained crystals, in our DFT code (2 atoms): 19 s on one H100.", "search for the boundary's low forms, on the learned potentials NEP89, PET-MAD-XS and PET-MAD, 5 runs: 9,457 to 9,823 s each on 32 vCPUs (AMD EPYC, Intel Xeon).", "anneals by molecular dynamics, and relaxations with a learned potential, and not DFT, 2 runs (318 to 320 atoms): 664 to 946 s each on one shared H100.", "r²SCAN relaxation of a form of the boundary, in our DFT code, 10 runs (318 to 330 atoms): 17 to 28 s each on one H100.", "r²SCAN single points of the grains' perfect crystals, in our DFT code, 2 runs (2 atoms): 9 to 15 s each on one H100.", "r²SCAN single point of the bicrystal, in our DFT code, 2 runs (320 atoms): 93 to 184 s each on one H100.", "PBEsol relaxation of the bulk, in our DFT code (2 atoms): 6 s on 16 vCPUs (AMD EPYC).", "PBEsol single point of the bicrystal, in our DFT code (320 atoms): 56 s on one H100.", "PBEsol single points of the grains' perfect crystals, in our DFT code (2 atoms): 17 s on one H100.", "RPBE relaxation of the bulk, in our DFT code (2 atoms): 6 s on 16 vCPUs (AMD EPYC).", "RPBE single point of the bicrystal, in our DFT code (320 atoms): 46 s on one H100.", "RPBE single points of the grains' perfect crystals, in our DFT code (2 atoms): 22 s on one H100.", "r²SCAN transmission in our DFT code, 2 runs (360 atoms): 297 to 319 s each on one H100.", "PBEsol transmission in our DFT code (360 atoms): 249 s on one H100.", "LAK transmission in our DFT code (360 atoms): 437 s on one H100."]}